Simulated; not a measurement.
{"formula": "HfTa2Mo", "space_group": "P4/mmm", "property": "plasma frequency and Fermi velocity", "method": {"name": "r²SCAN", "program": "The DFT code and BoltzTraP2 26.3.1", "known_error": "In our tests on 28 metals, its plasma frequencies missed the measured ones by 13% in the median and were mostly too high, most of all in the magnets Fe and FeSn, at 1.7 and 2.6 times the measured."}, "notes": ["BoltzTraP2 interpolated the bands from 605 irreducible k-points. The sums over the Fermi surface are at 300 K, without spin–orbit coupling. The plasma frequency is Drude's, unscreened. All electrons are taken to have one mean free path λ, which isn't calculated. Correlations that make electrons heavier are left out."], "structure": {"cell": {"a": 3.251, "c": 6.946}, "sites": [["Hf", "1a", 0, 0, 0], ["Ta", "2h", 0.5, 0.5, 0.2795], ["Mo", "1b", 0, 0, 0.5]], "relaxed_in": "r²SCAN", "starting_structure": "a calculated one from the Alexandria database"}, "values": {"plasma_frequency_eV": 6.05, "rms_fermi_velocity_1e5_m_per_s": 4.65, "resistivity_times_mean_free_path_1e-16_ohm_m2": 6.65, "lowest_plasma_frequency_eV": 4.88, "highest_plasma_frequency_eV": 6.56, "resistivity_times_mean_free_path_along_best_axis_1e-16_ohm_m2": 5.57, "resistivity_times_mean_free_path_along_worst_axis_1e-16_ohm_m2": 10.9}, "ground_state": {"method": "r²SCAN", "program": "dft", "energy_above_hull_meV_per_atom": 91, "magnetic_order": "none"}, "notes_on_the_results": {"notes": ["The plasma frequency is 6.56 eV in the ab plane and 4.88 along c, with a root mean square of 6.05. On their own k-mesh, these sums have 1.19 states per eV and atom at the Fermi level.", "The resistivity times λ is 5.57 × 10⁻¹⁶ Ω m² in the ab plane and 10.9 along c, with a harmonic mean of 6.65."]}, "run_times": {"this_property": ["r²SCAN single point with band energies, 5 runs (4 atoms, 576 k-points): from 13 s (bands at 105 k-points) to 24 s (bands at 320 k-points) on 4 vCPUs (Intel Xeon), summing to 98 s.", "BoltzTraP2, band interpolation and Boltzmann transport, 3 runs (4 atoms, 6 bands): from 6 s (252 irreducible k-points) to 8 s (105 irreducible k-points) on 4 vCPUs (AMD EPYC), summing to 21 s.", "Together these used 7.9 vCPU-minutes."]}}